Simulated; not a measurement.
{"formula": "BiTaO4", "space_group": "C2/c", "property": "refractive index and optical absorption", "method": {"name": "r²SCAN with spin–orbit coupling, by independent particles, with the shift that would give HSE06's gap without the coupling, and without excitons, local fields or phonons", "program": "dft", "known_error": "In our tests it missed 15 measured gaps of compounds of Tl, Pb or Bi by 0.4 eV on average, mostly too low, and eight refractive indices were 4% too high."}, "notes": ["Each transition is smeared by 0.1 eV, which limits how well an onset is placed.", "The onsets share the error of HSE06's gap. In our tests on 25 oxides of early transition metals to which it gave 2 to 4 eV, HSE06 missed the measured gap, mostly an edge of absorption, by 0.4 eV on average, and was usually too wide.", "The remaining notes are on the crystal's structure and ground state.", "With spin–orbit coupling a gap in r²SCAN is usually too narrow, so it needn't be nearer the real one than the gap without."], "caution": "The crystal's structure or ground state is in some doubt; see the notes after the results.", "structure": {"cell": {"a": 5.988, "b": 12.754, "c": 5.337, "beta": 112.09}, "sites": [["Bi", "4e", 0, 0.1723, 0.25], ["Ta", "4e", 0, 0.4326, 0.25], ["O", "8f", 0.1891, 0.455, 0.6452], ["O", "8f", 0.2325, 0.3229, 0.2786]], "relaxed_in": "r²SCAN", "starting_structure": "a calculated one from the Alexandria database"}, "values": {"refractive_index_at_long_wavelengths": 2.23, "electronic_permittivity": 4.99, "refractive_index_at_589_nm": 2.34, "refractive_index_at_589_nm_by_polarisation": {"at 21° from c": 2.06, "along b": 2.46, "at 44° from a": 2.47}, "birefringence_at_long_wavelengths": 0.356, "birefringence_at_589_nm": 0.412, "abbe_number": 15, "onset_of_direct_absorption_at_1_per_μm_eV": 3.37, "onset_above_band_gap_eV": 0.24, "onset_of_direct_absorption_at_10_per_μm_eV": 3.56, "direct_absorption_at_589_nm_per_μm": 0, "efficiency_of_an_ideal_solar_cell_0.5_μm_thick_by_direct_absorption_percent": 1.7}, "ground_state": {"method": "r²SCAN", "program": "dft", "energy_above_hull_meV_per_atom": 147, "magnetic_order": "none"}, "notes_on_the_results": {"notes": ["Every transition is moved up by 0.80 eV, which without the coupling would make the least direct gap 3.85 eV, as in HSE06. The coupling narrows r²SCAN's least direct gap by 0.47 eV, to 2.58 eV, which the shift makes 3.37 eV. It narrows r²SCAN's band gap by 0.46 eV, and the same change turns the 3.60 eV in HSE06 into 3.14 eV.", "All polarisations reach 1 per μm together, at 3.37 eV.", "Up to 10 eV, the mean ε₂, smoothed by 0.1 eV, has a peak of 6.7 at 5.3 eV.", "Sunlight (AM1.5G) offers 1.2 mA/cm² above the band gap of 3.14 eV, of which a film 500 nm thick on a mirror, with no reflection at its front, absorbs 0.7 by direct transitions. With only the radiative loss of a perfect absorber with that gap, a film's efficiency would be 1.7%.", "Without the coupling, by the same functional and shift, absorption would reach 1 per μm at 3.87 eV, which is 0.27 eV above its band gap of 3.60 eV; the spread between polarisations would be 0.33 eV; the index at 589 nm would be 2.26; the Abbe number would be 20.9; a film's efficiency would be 0.1%.", "The remaining notes are on the crystal's structure and ground state.", "The crystal lies 147 meV per atom above another structure of this formula, a measured one (COD 1532721) in space group Pnna.", "Without spin–orbit coupling, a wide gap in r²SCAN of an oxide of Bi is typically within about 10% of the measured edge of absorption."]}, "run_times": {"this_property": ["r²SCAN single point (12 atoms, 48 k-points): 7 s on 4 vCPUs (AMD EPYC).", "HSE06 single point with band energies (12 atoms, 48 k-points, bands at 8 k-points): 14 s on 16 vCPUs (AMD EPYC).", "r²SCAN+SOC single point with band energies (12 atoms, 48 k-points, with a search for the band edges over many further k-points): 13 s on 16 vCPUs (AMD EPYC).", "r²SCAN+SOC single point with independent-particle optics (12 atoms, 5×5×5 k-mesh, 15×15×15 k-mesh for the optics, 204 bands): 12 min on 16 vCPUs (AMD EPYC).", "r²SCAN single point with independent-particle optics (12 atoms, 5×5×5 k-mesh, 15×15×15 k-mesh for the optics, 102 bands): 71 s on 16 vCPUs (AMD EPYC).", "r²SCAN single point with independent-particle optics (12 atoms, 108 k-points, 102 bands, k·p interpolation between the k-points): 50 s on 4 vCPUs (AMD EPYC).", "Together these used 3.7 vCPU-hours."]}}